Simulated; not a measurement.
{"formula": "SrEuAg2Te2F2", "space_group": "P4mm", "property": "Mössbauer parameters", "of": {"nucleus": "151Eu"}, "method": {"name": "r²SCAN", "program": "dft", "known_error": "In our tests its isomer shifts missed 26 measured ones by 1.3 mm/s on average, of a range of 14."}, "notes": ["The parameters are for atoms at rest. Velocities are for the γ ray of 21.54 keV. The coupling is eQVzz, for the ground level's tabulated quadrupole moment Q of +903 mb (Stone, IAEA, INDC(NDS)-0833, 2021).", "The isomer shift is against EuF₃, from the density at the nucleus by a straight line that is fitted to the measured shifts of 26 sites. It spreads the shifts of Eu(II) about half as widely again as they are measured. For Eu(III) it has held only in oxides and a fluoride. Beside Cl and Br, r²SCAN left that ion partly divalent, and its shift 4 mm/s too low. We haven't compared this nucleus's calculated couplings with measured ones.", "Spin–orbit coupling is left out, which can move the gradients at and beside Eu and Te. In our tests it moved some heavy elements' by next to nothing, and Bi's in Bi₂Se₃ by over half.", "The gradients are those of the magnetic state, whose order, uneven filling of the orbitals or slight distortion can give a site a gradient or an asymmetry that the structure's symmetry forbids.", "The line was fitted to shifts from −13.6 to +0.8 mm/s, so one outside that range may be further off.", "The remaining notes are on the crystal's structure and ground state.", "r²SCAN can make the volume of a compound of divalent Eu 5% too small.", "r²SCAN puts europium's filled 4f states too high, so the real gap may be much wider than r²SCAN's.", "The ground state's two gaps alone don't show whether spin–orbit coupling has inverted the bands.", "With spin–orbit coupling a gap in r²SCAN is usually too narrow, unless the bands are inverted, so it needn't be nearer the real one than the gap without.", "r²SCAN can choose the wrong magnetic order, or give one to a crystal that really has none."], "caution": "The crystal's structure or ground state is in some doubt; see the notes after the results.", "values": {"sites": {"Eu": {"isomer_shift_mm_per_s": -14.1, "quadrupole_coupling_mm_per_s": 10.33, "Vzz_1e21_V_per_m2": 8.22, "asymmetry": 0, "Vzz_axis": "along c"}}}, "structure": {"cell": {"a": 4.312, "c": 9.686}, "sites": [["Ag", "2c", 0.5, 0, 0], ["Sr", "1a", 0, 0, 0.3684], ["Eu", "1b", 0.5, 0.5, 0.6412], ["Te", "1a", 0, 0, 0.7998], ["Te", "1b", 0.5, 0.5, 0.2002], ["F", "2c", 0.5, 0, 0.503]], "relaxed_in": "r²SCAN", "starting_structure": "a calculated one from the Open Quantum Materials Database"}, "ground_state": {"method": "r²SCAN", "program": "dft", "energy_above_hull_meV_per_atom": 7, "magnetic_order": "ferromagnetic", "kind_of_order_is_decided_in_this_method": false}, "notes_on_the_results": {"notes": ["No hyperfine field is given, since in our tests at Eu and Gd its contact part was 3 to 8 times the whole measured field.", "The remaining notes are on the crystal's structure and ground state.", "The magnetic order is undecided, since the lowest states are too close to rank with confidence.", "The gap depends on the order: in r²SCAN and on the same k-points, another state, with opposed spins and no net moment, has a gap that is 0.10 eV wider."]}, "run_times": {"this_property": ["r²SCAN single point with electric field gradients (8 atoms, 216 k-points, spin-polarised): 28 s on 4 vCPUs (AMD EPYC)."]}}